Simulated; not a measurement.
{"step": "Si–Si + H₂ → Si–H + H–Si", "site": "a vacancy of O", "place": "2.1 Å into the amorphous SiO₂ from interface 3, the second interface of SiO₂ with HfO₂", "stack": "HfO₂/SiO₂ on Si(001)", "model": "The clean cell has 289 atoms and is 10.9 × 10.9 Å in the plane. It repeats 16 Å of Si, 6 Å of amorphous SiO₂, 10 Å of amorphous HfO₂ and 6 Å of amorphous SiO₂, with no vacuum. The cell is a periodic stack of 16 Å of Si(001), at its own r²SCAN lattice in the plane, and 10 Å of amorphous HfO₂, of about 9.5 g/cm³, with 6 Å of amorphous SiO₂ between them on each side. The channel's two faces have 24 Si–O and 4 Si–H bonds, and 2 Si–Si between their own atoms. The film has just enough oxygen to close every shell. The learned potentials NEP89 and PET-MAD melted the film and cooled it over about 160 ps, with restraints that kept the faces' chosen bonds, the layers and a small dipole, and kept it from crystallising. It was chosen from several such quenches for a clean gap and a weak field in the channel, in r²SCAN. r²SCAN made and undid 24 defects in it, to let it settle, and relaxed its atoms and its period. A real interface has many local structures, and this is only one model.", "method": "Plane-wave PAW DFT in our DFT code, with waves that fade out about a cutoff of 510 eV and end at 561, the one k-point (¼, ¼, ¼) and 0.01 eV of Gaussian smearing. A model of springs sketched routes for this step, with its possible partners and the sides from which they meet. A learned potential followed those, and proposed 3 routes. The meta-GGA r²SCAN took a single point at each one's top, and relaxed the ends of the lowest 1, with all atoms free in a fixed lattice. It ran a climbing-image nudged elastic band of five inner images on 1 of them. The screened hybrid HSE06 then relaxed that route's ends and band again. The values in the double range-separated hybrid HISS are single points on HSE06's structures. The values in r²SCAN+rVV10 and the GGA RPBE are single points on r²SCAN's structures. The periodic images of each stage's fitted dipole are removed by this study's own model of layered dielectrics. Every functional's start, top and end were solved with a search for lower electronic states. This is one step at one site of one model, and another mechanism can be lower. The energies have no vibrations, tunnelling or temperature.", "known_errors": "Against 10 measured activation energies of H₂'s reaction with dangling bonds and of the H's loss, with zero-point terms, HSE06 was 0.35 eV off on average (16% of their size). That missed our marks, but beat predicting no change between like cases. The others' mean misses were: HISS 0.36 eV (17%), r²SCAN 0.39 eV (18%). At the Si and Ge of a channel, its barriers counted from H₂ in the gas were on average 0.33 eV too low (21%), and its energies to free an H atom 0.48 eV too high (18%). Some of the measured barriers count from H₂ dissolved in the oxide, which could move that first error by 0.1 eV (6%) either way. Those are all in Si, SiGe, SiC or SiO₂, and no other material's, passivant's or step's energy was checked. In 162 cases drawn at random, a wider search from another seed found a top over 0.1 eV lower in r²SCAN for 11, by up to 1.05 eV (65% of its barrier). In 124 cases, VASP's r²SCAN barrier on the same structures differed by 0.01 eV on average (0.9%). A site alone was relaxed once from the clean stack's structure, with no search for lower forms. ", "notes": ["In HSE06 an atom over 5 Å away moves by over 0.4 Å between the ends, so the energies may include a change in the stack itself.", "The two paths differ in whether Hf126–O207, O162–Hf206 and O192–Hf266 change, so some of the functionals' spread may come from that."], "conventions": "The reaction energy is the end's less the start's. Each is this route's own local minimum, with the reactants or the products side by side, and their lowest form can lie well under it. Atoms keep their numbers in the clean stack, but for added ones and the site's own H, which follow those, and z runs across the layers. Each near atom is given in one periodic image, so a bond may cross the cell's edge. An IAO charge is an atom's charge in our DFT code's intrinsic atomic orbitals.", "bonds_in_HSE06": {"broken": ["Hf126–O207", "O162–Hf206", "Si198–Si257", "Hf266–H290", "H290–H291"], "formed": ["O145–Hf278", "O192–Hf266", "Si198–H290", "Si257–H291"]}, "barrier_eV": {"HSE06": 1.91, "HISS": 2.05}, "reverse_barrier_eV": {"HSE06": 3.49, "HISS": 3.83}, "reaction_energy_eV": {"HSE06": -1.58, "HISS": -1.77}, "agreement_of_the_functionals": {"spread_of_the_barrier": "0.50 eV, or 26% of HSE06's barrier", "all_give_the_reaction_energy_one_sign": true}, "paths": {"HSE06": {"distance_along_it_angstrom": [0.0, 1.63, 4.28, 5.13, 7.86, 10.42, 12.75], "uncorrected_energy_eV": [0.0, 0.14, 0.46, 0.56, 0.68, 1.91, -1.58], "lengths_angstrom": {"Hf126–O207": [2.26, 2.34, 2.75, 2.78, 2.82, 2.95, 3.0], "O145–Hf278": [4.03, 3.63, 2.96, 2.94, 2.87, 2.33, 2.18], "O162–Hf206": [2.53, 3.06, 3.98, 4.02, 4.08, 4.29, 4.34], "O192–Hf266": [4.32, 3.93, 2.81, 2.76, 2.72, 2.5, 2.44], "Si198–Si257": [2.42, 2.43, 2.53, 2.53, 2.56, 3.06, 3.86], "Si198–H290": [3.99, 3.53, 3.21, 2.89, 2.96, 1.75, 1.46], "Si257–H291": [4.59, 4.34, 3.27, 3.36, 2.91, 2.2, 1.45], "Hf266–H290": [2.44, 2.53, 2.76, 3.16, 3.23, 3.26, 3.49], "H290–H291": [0.75, 0.76, 0.75, 0.74, 0.74, 0.89, 2.09]}}}, "rates": {"about": "Estimates as (kT/h) exp(−barrier/kT), with any zero-point term above, and with no entropy or tunnelling. They are for atoms that already lie as at that end, so the supply of a reactant isn't in them. A barrier under 0.15 eV has none, nor has a path with no top between its ends, or an end that is held or that lies over a dip. The isotope ratio is from the harmonic partition functions of the modes above. An error of 0.1 eV is a factor of 18 at 125 °C, and of 6 at 400 °C.", "forward at 125 °C": {"log10_per_second": {"HSE06": -11.4, "HISS": -13.2}, "spread_in_decades": 6.4, "rate_over_that_with_D_for_every_moving_H": 1.7}, "forward at 400 °C": {"log10_per_second": {"HSE06": -1.2, "HISS": -2.3}, "spread_in_decades": 3.8, "rate_over_that_with_D_for_every_moving_H": 1.8}, "reverse at 125 °C": {"log10_per_second": {"HSE06": -29.9, "HISS": -34.2}, "spread_in_decades": 9.9, "rate_over_that_with_D_for_every_moving_H": 2.5}, "reverse at 400 °C": {"log10_per_second": {"HSE06": -12.2, "HISS": -14.7}, "spread_in_decades": 5.8, "rate_over_that_with_D_for_every_moving_H": 1.8}}, "electrons_in_HSE06": {"gap of Si, eV": 1.13, "start": {"iao_charges": {"H290": 0.03, "H291": 0.04, "Si198": 1.37, "Si257": 1.35}}, "top": {"iao_charges": {"H290": 0.0, "H291": 0.07, "Si198": 1.53, "Si257": 1.13}, "localised orbitals over the valence edge of Si": [{"eV": -0.95, "spin": "both", "filling": 1.0, "largest_shares": {"Si257": 0.18, "H291": 0.09, "H290": 0.07, "O213": 0.04}}]}, "end": {"iao_charges": {"H290": -0.16, "H291": -0.2, "Si198": 1.48, "Si257": 1.58}}}, "ends_in_HSE06": {"start": [{"atom": "H290", "bonds_angstrom": {"H291": 0.755, "Hf266": 2.438}, "bond_angles_degrees": [85.4]}, {"atom": "H291", "bonds_angstrom": {"H290": 0.755}}, {"atom": "Si198", "bonds_angstrom": {"O280": 1.621, "O145": 1.631, "O192": 1.664, "Si257": 2.424}, "bond_angles_degrees": [94.5, 107.0, 108.5, 109.9, 113.0, 122.1]}, {"atom": "Si257", "bonds_angstrom": {"O177": 1.619, "O117": 1.646, "O213": 1.653, "Si198": 2.424}, "bond_angles_degrees": [100.5, 106.0, 107.1, 107.4, 112.4, 122.0]}], "end": [{"atom": "H290", "bonds_angstrom": {"Si198": 1.455}}, {"atom": "H291", "bonds_angstrom": {"Si257": 1.453}}, {"atom": "Si198", "bonds_angstrom": {"H290": 1.455, "O280": 1.593, "O145": 1.647, "O192": 1.705}, "bond_angles_degrees": [94.7, 104.4, 108.7, 113.8, 115.2, 117.3]}, {"atom": "Si257", "bonds_angstrom": {"H291": 1.453, "O177": 1.602, "O117": 1.631, "O213": 1.635}, "bond_angles_degrees": [106.6, 108.7, 109.3, 109.8, 110.6, 111.7]}]}, "near_atoms_in_HSE06_angstrom": {"start": {"H291": [-0.63, 3.87, -0.75], "H290": [-1.08, 3.69, -0.18], "Si198": [0.87, 0.52, -1.61], "Si257": [2.13, 0.4, 0.46], "O117": [1.38, 0.34, 1.92], "O192": [1.95, 1.56, -2.35], "O145": [-0.6, 1.23, -1.69], "O280": [0.86, -0.87, -2.43], "O112": [-1.02, -1.91, 1.79], "O209": [-1.08, -2.35, -0.98], "Si228": [-1.36, -2.9, 0.54], "O155": [-2.92, 1.87, 0.01], "O177": [2.95, 1.79, 0.39], "O213": [3.26, -0.8, 0.43], "Hf266": [-2.27, 2.31, -1.8], "O157": [-3.76, -0.53, -0.54], "Si166": [1.9, 2.9, -3.26], "Si7": [1.83, 0.88, 3.42], "O161": [2.36, -3.2, 0.43], "O152": [-0.25, -4.11, 0.67], "Si131": [3.56, -2.29, -0.1], "O162": [3.42, 3.26, -3.65], "O258": [3.34, -2.15, -1.76], "H114": [-0.65, 3.83, 2.26], "Hf278": [-4.1, -0.6, -2.48], "O108": [2.97, 2.01, 3.19], "O134": [1.27, 4.19, -2.52], "Si154": [4.45, 2.4, 0.42], "O267": [-2.19, -4.58, -1.92], "O199": [1.79, 5.25, -0.25], "O180": [-5.41, 1.19, 0.7], "O187": [-3.21, 4.12, -2.08], "Si211": [2.05, -5.41, -1.85], "Hf126": [-2.95, 4.53, -4.34], "O207": [-4.96, 3.53, -4.09], "Hf206": [4.38, -5.35, -4.2]}, "top, those over 0.1 Å from the start": {"H291": [0.0, 0.0, 0.0], "H290": [-0.89, -0.05, -0.11], "Si198": [-0.11, 0.15, -1.66], "O117": [1.47, 0.27, 1.97], "O192": [0.11, 1.79, -1.86], "O145": [-1.71, 0.2, -2.16], "O280": [0.7, -0.91, -2.52], "O112": [-0.96, -2.01, 1.75], "O209": [-1.01, -2.46, -1.0], "Si228": [-1.3, -3.03, 0.52], "O155": [-2.85, 1.8, -0.07], "O213": [3.36, -0.85, 0.43], "Hf266": [-2.36, 2.2, -1.95], "O157": [-3.89, -0.56, -0.48], "Si166": [1.29, 2.58, -2.78], "O152": [-0.18, -4.22, 0.63], "O162": [2.77, 2.06, -2.58], "Hf278": [-3.89, -0.56, -2.44], "O134": [1.03, 4.14, -2.47], "O267": [-2.16, -4.64, -2.0], "O199": [1.91, 5.2, -0.3], "O180": [-5.33, 1.27, 0.84], "O187": [-3.19, 4.08, -2.21], "Si211": [2.0, -5.55, -1.93], "Hf126": [-2.77, 4.62, -4.36], "O207": [-5.52, 3.6, -3.99], "Hf206": [4.48, -5.28, -4.29]}, "end, those over 0.1 Å from the start": {"H291": [1.63, -0.01, -0.42], "H290": [-0.46, -0.12, -0.37], "Si198": [-0.4, 0.07, -1.82], "Si257": [2.52, 0.26, 0.69], "O117": [1.67, 0.21, 2.08], "O192": [-0.05, 1.72, -2.01], "O145": [-1.94, 0.19, -2.39], "O280": [0.56, -0.9, -2.64], "O112": [-0.95, -2.02, 1.75], "O209": [-1.06, -2.52, -1.04], "Si228": [-1.26, -3.03, 0.51], "O155": [-2.74, 1.78, -0.13], "O177": [3.17, 1.71, 0.5], "O213": [3.68, -0.9, 0.65], "Hf266": [-2.44, 2.21, -2.04], "O157": [-3.92, -0.54, -0.5], "Si166": [1.18, 2.58, -2.78], "Si7": [2.01, 0.83, 3.56], "O161": [2.46, -3.19, 0.51], "O152": [-0.12, -4.19, 0.63], "Si131": [3.74, -2.37, -0.01], "O162": [2.66, 2.06, -2.52], "O258": [3.42, -2.18, -1.63], "H114": [-0.5, 3.82, 2.3], "Hf278": [-3.99, -0.53, -2.47], "O108": [3.11, 2.0, 3.3], "O134": [0.92, 4.12, -2.36], "Si154": [4.59, 2.5, 0.54], "O267": [-2.25, -4.67, -2.07], "O199": [1.96, 5.25, -0.29], "O180": [-5.16, 1.42, 0.88], "O187": [-3.28, 4.07, -2.29], "Si211": [1.93, -5.55, -1.92], "Hf126": [-2.84, 4.64, -4.4], "O207": [-5.63, 3.61, -4.01], "Hf206": [4.39, -5.28, -4.31]}}, "run_times": ["r²SCAN relaxation in our DFT code (289 atoms): 156 s on 16 vCPUs (AMD EPYC).", "r²SCAN single point with a search for lower states in our DFT code, 4 runs (289 to 290 atoms): 184 to 699 s each on 32 vCPUs (AMD EPYC, Intel Xeon).", "sketches of the reaction's routes from a model of springs: 5 s on 2 vCPUs (AMD EPYC).", "searches for saddles and their ends with a learned potential, and not DFT (290 atoms): 30 s on one shared H100.", "r²SCAN single point in our DFT code, 3 runs (290 atoms): 142 to 165 s each on 16 vCPUs (Intel Xeon).", "r²SCAN relaxation of a reaction's end in our DFT code, 3 runs (288 to 290 atoms): 236 to 687 s each on 16 vCPUs (AMD EPYC, Intel Xeon).", "r²SCAN elastic band in our DFT code (290 atoms): 4,538 s on 32 vCPUs (Intel Xeon).", "r²SCAN single point with a search for lower states in our DFT code (288 atoms): 24 s on one H100.", "HSE06 relaxation in our DFT code (289 atoms): 481 s on 32 vCPUs (AMD EPYC).", "HSE06 single point with a search for lower states in our DFT code, 5 runs (288 to 290 atoms): 73 to 81 s each on one H100.", "HSE06 relaxation of a reaction's end in our DFT code, 3 runs (288 to 290 atoms): 22 to 48 s each on one H100.", "HSE06 elastic band in our DFT code (290 atoms): 445 s on one H100.", "HISS single point with a search for lower states in our DFT code, 4 runs (288 to 290 atoms): 98 to 136 s each on one H100.", "HISS single point with a search for lower states in our DFT code (289 atoms): 100 s on one H200.", "RPBE single point with a search for lower states in our DFT code, 4 runs (289 to 290 atoms): 114 to 171 s each on 32 vCPUs (AMD EPYC, Intel Xeon).", "RPBE single point with a search for lower states in our DFT code (288 atoms): 17 s on one H100.", "r²SCAN+rVV10 single point with a search for lower states in our DFT code, 4 runs (289 to 290 atoms): 104 to 598 s each on 32 vCPUs (AMD EPYC, Intel Xeon).", "r²SCAN+rVV10 single point with a search for lower states in our DFT code (288 atoms): 16 s on one H100.", "r²SCAN displacements of hydrogen in our DFT code, 3 runs (290 atoms): 655 to 785 s each on 16 vCPUs (AMD EPYC)."]}